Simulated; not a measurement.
{"formula": "AgInS2", "space_group": "R-3m", "property": "self-trapping of a carrier as a small polaron", "of": {"carrier": "hole"}, "method": {"name": "r²SCAN supercell at one k-point, searched from several distortions in PBEsol, with the carrier's self-interaction avoided by taking its energy from an orbital of the distorted, neutral cell and its forces from a run with a twentieth of it, and corrected for the cell's size", "program": "VASP 6.6.1, with our DFT code for the permittivities, and pydefect 0.10.1 for the correction", "known_error": "In 34 cases in oxides and halides, of which only three were free holes, it agreed with measurement on whether a carrier traps itself."}, "notes": ["The remaining notes are on the crystal's structure and ground state.", "The measured crystal that matches it was made under high pressure, and may be only metastable at normal pressure.", "A real form can lie above another if it is made at high pressure or temperature. DFT can also misrank two forms, as r²SCAN puts rutile above anatase, and hcp Co above bcc.", "r²SCAN puts Cu's and Ag's filled d levels too high, so such a compound's gap is typically 0.6 to 1.1 eV too narrow, and can close."], "caution": "Some of these results are doubtful; see the notes after them.", "values": {"trapping_energy_eV": null}, "structure": {"cell": {"a": 3.787, "c": 19.266}, "sites": [["Ag", "3a", 0, 0, 0], ["In", "3b", 0, 0, 0.5], ["S", "6c", 0, 0, 0.2442]], "relaxed_in": "r²SCAN", "starting_structure": "a calculated one from the Materials Project"}, "ground_state": {"method": "r²SCAN", "program": "our DFT code", "energy_above_hull_meV_per_atom": 44, "magnetic_order": "none"}, "notes_on_the_results": {"notes": ["The supercell has 48 atoms, and its images lie 10.2 Å apart. In that cell, at one mean-value k-point, away from Γ, VASP relaxed five starting distortions with PBEsol. In r²SCAN, at that k-point, the undistorted cell's highest filled orbital is 52% on S and 44% on Ag, counting only what lies within spheres about the atoms. The hole's level is the energy of the highest filled orbital of the distorted, neutral cell.", "Self-trapping energy: not settled, since from one starting structure its level reached the other band edge, which a semilocal gap puts too near, and the method can't follow it there.", "No starting structure that finished left the hole localised.", "The remaining notes are on the crystal's structure and ground state.", "The crystal lies 44 meV per atom above another structure of this formula, a measured one (COD 1509402) in space group I-42d."]}, "run_times": {"this_property": ["Our DFT code, r²SCAN single point (4 atoms, 108 k-points): 2 s on 4 vCPUs (AMD EPYC).", "Our DFT code, r²SCAN DFPT Γ-point phonons, permittivity and Born charges with their ground state (4 atoms, 500 k-points, 2,916-point k-mesh for the density and further k-points of its own for the field's response): 32 s on 16 vCPUs (AMD EPYC)."]}}